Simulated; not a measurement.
{"material": "amorphous Si₈₂H₁₈ at 2.341 g/cm³", "nominal_atomic_percent": {"H": 18.0, "Si": 82.0}, "how_its_cells_were_made": "Learned potentials (NEPs) cooled 6 melts of about 111 atoms (starting temperature 1900 to 2100 K) at 4.2 to 290 K/ps, at the stated density. Of several coolings of each, the amorphous one of lowest energy was annealed by the learned potential PET-MAD. The amorphous ones were 6 from NEP89. VASP, in r²SCAN+rVV10 without spin, then relaxed each glass's atoms at 0 K. Springs hindered gas molecules from forming while it was hot. The density is an input. So fast a quench leaves far more dangling bonds than a real film has, and the composition may really crystallise or unmix.", "cells": 6, "density": {"method": "It's an input.", "g_per_cm3": 2.34}, "pressure": {"method": "The static pressure at that density, in r²SCAN+rVV10 by our DFT code.", "known_error": "It was within 1.5 GPa of VASP's in 19 films. It depends on the quench, and isn't a prediction of a deposited film's stress.", "gpa": 5.3}, "thermal_conductivity": {"method": "Calculated by the harmonic theory of Allen and Feldman, in r²SCAN+rVV10 without spin, by our plane-wave PAW DFT code. That relaxed each cell's atoms again at its volume, to 0.003 eV/Å, and found its force constants by perturbation theory, at 500 eV and the k-point (¼, ¼, ¼). They were interpolated to 4×4×4 wavevectors. The long-ranged forces of the Born charges are left out in every cell, where the filled and empty levels at that k-point, which may be a defect's, lie within 0.5 eV, and the levels there are smeared by 0.05 eV. A mode's diffusivity sums its couplings to the others by the heat flux, and we gave that sum's delta function a Gaussian's standard deviation of 1.2 meV, which is four spacings of the lower half of the modes. The modes have Bose–Einstein statistics, and the structure is frozen at every temperature. Anharmonicity, the long free paths of sound waves, any electrons' heat and a film's interfaces are left out.", "known_error": "It failed its check, and can read far too low. For 17 films of silicon nitride, silicon and carbon at room temperature, it gave a median 0.7 of the measured value, and 0.4 to 1.0 for eight in ten. It told them apart no better than one constant does. Hydrogenated silicon came out at a third of the measured value, and a bulk diamond-like carbon at under a tenth. Three carbon films read 0.8 to 1.5 at room temperature, and 0.4 to 0.9 at 100 K.", "numerical_tests": "In tests on ten networks' cells, more k-points moved the value at 300 K by 1% or less, and the Born charges' forces by up to 3%. Twice the atoms raised silicon's by 11%. VASP's force constants, with our own sum, agreed within about 1% in one cell.", "cautions": ["Some of these results are doubtful; see the notes after them."], "at_300_k_w_per_m_k": 0.647, "its_standard_error_over_the_cells": 0.01, "by_cell_at_300_k_w_per_m_k": {"1": 0.672, "2": 0.622, "3": 0.682, "4": 0.646, "5": 0.623, "6": 0.638}, "thermal_diffusivity_at_300_k_mm2_per_s": 0.357, "by_temperature_w_per_m_k": {"100 K": 0.396, "150 K": 0.51, "200 K": 0.578, "250 K": 0.62, "300 K": 0.647, "400 K": 0.678, "500 K": 0.693, "600 K": 0.702}, "notes_on_the_results": {"cautions": ["In cells 2, 5 and 6, halving or doubling the Gaussian changes the value at 100 K by 10 to 12%."]}}, "minimum_thermal_conductivity": {"method": "Cahill and Pohl's formula, for comparison, with the speeds of sound from Voigt's averages of VASP's r²SCAN+rVV10 elastic constants. For those a learned potential proposed how the ions follow a strain.", "known_error": "For 17 films, the value at 300 K was a median 0.75 of the measured one, and 0.55 to 1.5 for eight in ten. It told them apart no better than one constant does.", "longitudinal_and_transverse_speeds_km_per_s": [7.4, 4.12], "at_300_k_w_per_m_k": 1.1, "at_high_temperature_w_per_m_k": 1.3}, "thermodynamics": {"method": "Our harmonic sums over the same r²SCAN+rVV10 modes of our DFT code, at constant volume.", "known_error": "They weren't checked against measurements. They leave out anharmonicity, expansion, the glass transition and the configurational entropy.", "heat_capacity_j_per_g_k": {"100 K": 0.307, "150 K": 0.473, "200 K": 0.606, "250 K": 0.704, "300 K": 0.774, "400 K": 0.863, "500 K": 0.914, "600 K": 0.947}, "vibrational_entropy_at_300_k_j_per_k_and_mole_of_atoms": 18.2, "zero_point_energy_mev_per_atom": 86.2}, "vibrations": {"method": "Our sums over the same harmonic r²SCAN+rVV10 modes and Allen–Feldman diffusivities of our DFT code, with the cells pooled. A participation ratio is 1 where all atoms share a mode's energy equally.", "known_error": "They weren't checked against measurements. In four cells of various glasses, VASP's wavenumbers agreed within about 5 cm⁻¹ (root mean square). So small a cell describes the lowest band poorly, and overstates a localised mode's participation ratio.", "columns": ["per cent of the modes", "their mean diffusivity in mm²/s", "per cent of the conductivity at 300 K", "their mean participation ratio at Γ"], "by_wavenumber_per_cm": {"0 to 100": [5.5, 0.988, 21.0, 0.43], "100 to 200": [23.9, 0.5, 44.7, 0.48], "200 to 300": [8.4, 0.442, 12.7, 0.35], "300 to 400": [12.3, 0.297, 11.3, 0.39], "400 to 500": [20.6, 0.142, 7.8, 0.35], "500 to 600": [15.2, 0.061, 2.2, 0.2], "600 to 700": [5.1, 0.027, 0.3, 0.05], "700 to 800": [1.8, 0.012, 0.0, 0.03], "800 to 900": [0.8, 0.001, 0.0, 0.02], "900 to 1000": [0.2, 0.004, 0.0, 0.02], "1900 to 2000": [0.2, 0.0, 0.0, 0.01], "2000 to 2100": [0.9, 0.001, 0.0, 0.01], "2100 to 2200": [3.5, 0.003, 0.0, 0.02], "2200 to 2300": [1.2, 0.003, 0.0, 0.02]}}, "run_times": ["r²SCAN+rVV10 relaxation, perturbation theory and Allen–Feldman sums in our DFT code, 6 runs (111 to 112 atoms): 1,485 to 1,720 s each on 16 vCPUs (AMD EPYC)."]}